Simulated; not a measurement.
{"formula": "Ti2Rh3Ir3", "space_group": "Pmmm", "property": "optical response and colour of a metal", "method": {"name": "r²SCAN", "program": "dft", "known_error": "In our tests on 21 metals, its reflectance near 633 nm missed the measured one by 4 percentage points in the median, but by 19 to 28 in copper, TiN and AuAl₂, and in an earlier test by 38 in VN."}, "notes": ["The spectrum is that of independent particles, without local fields or spin–orbit coupling. The free electrons' damping isn't calculated, but taken as 0.1 eV. The transitions between bands are smeared by 0.1 eV, and their lifetimes, which would smooth peaks and dips, are left out.", "A reflectance is a flat surface's at normal incidence, and the colour is that of its mirror reflection in daylight. They and ε are means over polarisations. The film is free-standing and has that mean ε, and the sunlight is AM1.5G. The sphere is far smaller than the wavelength, and a value for a range is a mean over photon energy.", "The lowest plasmon is taken as the first energy at which ε₁ rises through zero with an ε₂ under 2, or under 5 if that zero is sharp. The strongest peak of energy loss can lie far higher. Over 8 eV ε₁ often grazes zero, so the plasmon can be many eV wide, and another zero could have counted. Its energy hasn't been tested against measurement."], "structure": {"cell": {"a": 3.832, "b": 3.844, "c": 7.662}, "sites": [["Ti", "2q", 0, 0, 0.2495], ["Rh", "1e", 0, 0.5, 0], ["Rh", "2t", 0.5, 0.5, 0.2494], ["Ir", "1b", 0.5, 0, 0], ["Ir", "1d", 0.5, 0, 0.5], ["Ir", "1g", 0, 0.5, 0.5]], "relaxed_in": "r²SCAN", "starting_structure": "a calculated one from the Alexandria database"}, "values": {"unscreened_plasma_energy_of_free_electrons_eV": 5.91, "least_unscreened_plasma_energy_over_polarisations_eV": 5.31, "polarisation_of_plasmon_and_onset": "along b", "lowest_plasmon_eV": 12.01, "interband_onset_eV": null, "reflectance_percent": {"450 nm": 67, "550 nm": 65, "633 nm": 62, "650 nm": 62}, "permittivity_at_633_nm": {"ε1": 13, "ε2": 43}, "interband_ε2": {"0.5 eV": 43, "0.75 eV": 33, "1 eV": 42, "1.25 eV": 45, "1.5 eV": 28, "2 eV": 43, "3 eV": 36, "5 eV": 7.5}, "colour_CIELAB": {"L*": 84, "a*": -1, "b*": -2, "C*": 2}, "sunlight_absorbed_by_an_opaque_piece_percent": 35, "daylight_through_a_10_nm_film_percent": 8, "width_of_hyperbolic_range_eV": 0.0, "absorption_of_a_small_sphere_in_water_um2_per_um3": {"400 to 700 nm": 5.9, "700 to 1350 nm": 3.5}, "mean_interband_ε2_from_800_to_2500_nm": 38}, "ground_state": {"method": "r²SCAN", "program": "dft", "energy_above_hull_meV_per_atom": 1, "magnetic_order": "none"}, "notes_on_the_results": {"notes": ["The free electrons' plasma energy is 5.91 eV (6.0 along a, 6.4 along b and 5.3 along c). The plasmon is given for light polarised along b, where the crystal conducts best. That polarisation's ε₁ first rises through zero at 1.50 eV, but with an ε₂ of 24 that is too damped to count as a plasmon. The lowest zero that is sharp, or has little loss, is the plasmon at 12.01 eV.", "Up to 8 eV, the mean ε₂ of the transitions between bands has local peaks of 47 at 1.2 eV and 46 at 2.2 eV. For light polarised along b, the ε₂ of the transitions between bands is already over 1 at 0.3 eV, the lowest energy that is looked at, so no onset is given. A clear window, in which it stays under 1 just above the plasmon, is looked for only where the plasmon lies under 5 eV.", "At 633 nm, depending on the polarisation, it reflects 62% along a, 60% along b and 64% along c, a contrast of 4 points.", "Between 0.5 and 5 eV, a small sphere of it in water absorbs with its most prominent peak at 1.52 eV, where its cross-section for each volume is 5.4 μm² per μm³ and ε is 1.9 + 23i for the polarisation that absorbs most. By 5 eV that cross-section has risen further, to 52. The sphere's plasmon needs ε₁ near −3.5 and a small ε₂.", "From 0.88 eV to 1.49 eV, ε₁ is negative for one polarisation and positive for another, and that is the widest of several such stretches. But to count as hyperbolic it has to be larger in size than ε₂ in both, and no such range is 0.05 eV wide. Within that stretch it comes nearest at 1.20 eV, where ε is −1.6 + 48i along a, −13 + 43i along b and 17 + 56i along c."]}, "run_times": {"this_property": ["r²SCAN single point with independent-particle optics (8 atoms, 512 k-points, 141 bands, k·p interpolation between the k-points): 3.2 min on 4 vCPUs (AMD EPYC)."]}}